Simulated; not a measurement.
{"formula": "C12H12Ho2N2O16", "space_group": "P-1", "property": "band gap under pressure", "method": {"name": "r²SCAN+rVV10, from cells of slightly less and more volume with the shape and atoms relaxed, at 0 K", "program": "our DFT code", "known_error": "In our tests of r²SCAN on nine mostly stiff crystals without moments, the gap's dE/d ln V was on average 1.0 eV from the measured one and its dE/dP 7 meV per GPa, though a soft crystal's error per GPa can be many times that; none of those tests used our PAW files with 4f in the core."}, "notes": ["With 4f held in the core, the band edges are those of the other electrons, and the real crystal may have a 4f level between them.", "The remaining notes are on the crystal's structure and ground state.", "Ho is calculated as trivalent, with its 4f electrons held in the core, so their moment and levels are left out. Its PAW file is pslibrary's, regenerated with an added f projector that was set by agreement with VASP.", "The gap in r²SCAN+rVV10 is usually too narrow, but the 4f levels that are left out, above all Pr's and Tb's, can really lie inside a wide gap, and make the real one narrower still."], "values": {"gap_slope_with_pressure_meV_per_GPa": -130, "gap_slope_with_log_volume_eV": 3.54, "least_direct_gap_slope_with_log_volume_eV": 3.81, "hydrostatic_bulk_modulus_GPa": 27.2}, "structure": {"cell": {"a": 6.594, "b": 7.737, "c": 9.092, "alpha": 95.58, "beta": 111.93, "gamma": 94.37}, "sites": [["N", "2i", 0.0686, 0.376, 0.4104], ["H", "2i", 0.0164, 0.8244, 0.7823], ["H", "2i", 0.0385, 0.778, 0.4505], ["H", "2i", 0.0665, 0.4348, 0.9071], ["H", "2i", 0.1057, 0.2384, 0.8862], ["H", "2i", 0.2444, 0.2954, 0.2736], ["H", "2i", 0.2472, 0.7386, 0.6288], ["Ho", "2i", 0.3799, 0.7657, 0.2153], ["C", "2i", 0.0971, 0.6784, 0.5286], ["C", "2i", 0.1285, 0.2375, 0.3203], ["C", "2i", 0.1632, 0.5394, 0.4349], ["C", "2i", 0.2384, 0.0997, 0.4216], ["C", "2i", 0.3893, 0.0367, 0.9833], ["C", "2i", 0.4168, 0.5301, 0.9243], ["O", "2i", -0.0027, 0.6838, 0.0967], ["O", "2i", 0.2437, 0.956, 0.3485], ["O", "2i", 0.2796, 0.9904, 0.0616], ["O", "2i", 0.3044, 0.5832, 0.3802], ["O", "2i", 0.2825, 0.6267, 0.9465], ["O", "2i", 0.3147, 0.1365, 0.5713], ["O", "2i", 0.3372, 0.1387, 0.8788], ["O", "2i", 0.425, 0.4757, 0.7931]], "relaxed_in": "r²SCAN+rVV10", "starting_structure": "a measured one from the Crystallography Open Database"}, "ground_state": {"method": "r²SCAN+rVV10", "program": "our DFT code", "energy_above_hull_meV_per_atom": 121, "band_gap_eV": 3.66, "magnetic_order_without_4f_moments": "none"}, "notes_on_the_results": {"notes": ["With 2% less and more volume (steps of 0.02 in ln V), and the shape and atoms relaxed, the pressure changes by +0.58 and −0.51 GPa, which is a bulk modulus of 27.2 GPa. Each 1% of volume changes a by 0.46%, b by 0.23% and c by 0.01%, and the angles too.", "The r²SCAN+rVV10 gap changes by −74 meV when squeezed and by +68 meV when stretched, so dE/d ln V is 3.54 eV and dE/dP is −130.0 meV per GPa.", "The least direct gap changes by −77 meV when squeezed and by +75 meV when stretched, so its dE/d ln V is 3.81 eV and its dE/dP is −139.8 meV per GPa."]}, "run_times": {"this_property": ["Our DFT code, r²SCAN+rVV10 relaxation in a fixed cell, 11 runs (44 atoms, 96 k-points): from 34 s (2 steps) to 1.7 min (9 steps) on 16 vCPUs (AMD EPYC), summing to 14 min.", "Our DFT code, r²SCAN+rVV10 single point with band energies, 3 runs (44 atoms, 32 k-points): from 15 s to 18 s (both of those: bands at 48 k-points) on 16 vCPUs (AMD EPYC), summing to 49 s.", "Together these used 3.9 vCPU-hours."]}}